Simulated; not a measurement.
{"material": "YRh₅ on CdSe(000-1)", "family": "metallic compounds on III–V and II–VI semiconductors", "design": {"semiconductor": "CdSe", "face": "(000-1)", "contact": "YRh5"}, "name": "YRh₅ on CdSe(000-1)", "semiconductor": "CdSe", "semiconductor_face": "(000-1)", "contact": "YRh5", "contact_structure": "relaxed from COD 1523668", "contact_space_group": "P6/mmm", "spin": "none, so any magnetic order is left out", "terminating_element": null, "segregated_element": null, "method": "Periodic cells of alternating semiconductor and contact, each with two interfaces and its own orientation of the contact, which takes the strain. The learned potential PET-MAD chose each cell's endings and arrangement. Our DFT code then relaxed all but the semiconductor's middle in r²SCAN (with that build's own PAW datasets, at 480 eV). That build's own runs of the bulk crystals set its energies and levels against tables of the crystals' lattices, energies of formation and HSE06 band edges. Those tables and the comparison with measurements were made beforehand, with older builds of our DFT code. The potential searched the cell twice, on slabs with 6 and with 12 Å of the contact, and the first structure was kept unless the second was over 0.02 J/m² lower by that potential. A barrier joins r²SCAN's Fermi level to the bulk's HSE06 band edges through the electrostatic potential in that middle, with spin–orbit coupling in the valence edge. It is the named face's, and the interface energy is the mean of that face's and the opposite one's. The interface energy is against the bulk semiconductor and a bulk supercell of the strained contact that is free to distort, at the chemical potentials given, which are in the middle of any range that is left free, and against the pure element for any added atoms. That supercell has the area in which the cell was searched, and is at least 8 Å thick. The interface energy with no reservoir has each cell at the potentials that favour it least, of those that the two crystals allow. A relaxation has settled once its forces are under 0.12 eV/Å and the next step promises under 0.03 eV, or once they are under 0.35 eV/Å and two steps have gained under 0.03 eV.", "check_against_measurements": {"summary": "This method failed its comparison with measurements on such contacts. Against 47 published barriers of cleanly laid contacts on III–V crystals, nearly all pure metals and two on an antimony-covered face, it was 0.30 eV off (root mean square), and 0.19 eV too low on average. The difference between two contacts on one crystal was 0.22 eV off, which is worse than the 0.17 eV of predicting none, though the difference between two semiconductors under one metal did beat that. These compounds, the ordered alloys and interface energies are unchecked. So these values are this method's, and aren't known to be a real contact's.", "properties": {}}, "notes": ["on this polar face the barrier is rough, as the potential's slope in the semiconductor's middle is followed in a straight line to the face", "every interface is clean and at 0 K; the search lets the outer 3 to 4 Å of each crystal mix, which for a reactive metal can take up most or all of the contact, as that may be only 11 Å thick", "the search is short and can miss the lowest arrangement, and the barriers have no image lowering or band bending", "the k-mesh is shifted to leave out the zone's centre, so states at a band's very edge aren't sampled; a negative barrier means that the Fermi level lies in the band, and its size is rough", "VASP supplied the band edges' small steps from the k-mesh to the true extrema, and the spin–orbit shift", "the search could add or remove outer atoms, so the element that meets the contact needn't be the one that usually ends this face", "the comparison with measurements above has no II–VI crystal; in a separate one, electron barriers on ZnS, ZnTe and CdTe were nearly 0.4 eV too low"], "caution": "Some of these results are doubtful; see the notes after them.", "electron_barrier_eV": 0.01, "hole_barrier_eV": 1.41, "hse06_band_gap_eV": 1.41, "interface_energy_J_per_m2": -0.34, "interface_energy_with_no_reservoir_J_per_m2": 0.35, "values_are": "means over the cells", "cells_without_a_result": 0, "barrier_standard_error_eV": 0.14, "barrier_standard_error_is": "from the 0.14 eV by which such a contact's cells usually scatter", "chemical_potentials_against_the_elements_eV": {"Cd": -0.76, "Se": -0.76, "Y": -0.98, "Rh": -0.2}, "cells": [{"contact_face": "(0001)", "contact_strains_percent": [-3.2, -3.2], "area_angstrom2": 65.4, "formula": "Cd29Rh49Se31Y14", "electron_barrier_eV": 0.01, "hole_barrier_eV": 1.41, "interface_energy_J_per_m2": -0.34, "rough_electron_barrier_at_the_opposite_face_eV": -0.5, "k_mesh": [4, 4, 1], "largest_force_eV_per_angstrom": 0.058, "relaxation_settled": true, "thickest_mixed_layer_angstrom": 0.8, "contact_atoms": 63, "contact_atoms_over_3.6_angstrom_from_the_semiconductors": 42, "structure_from_the_learned_potential": {"lattice_angstrom": [[8.692, 0.0, 0.0], [4.346, 7.528, 0.0], [0.18, -1.871, 41.517]], "species": ["Rh", "Rh", "Rh", "Rh", "Rh", "Rh", "Rh", "Rh", "Rh", "Y", "Y", "Y", "Rh", "Rh", "Rh", "Rh", "Cd", "Y", "Se", "Se", "Se", "Se", "Cd", "Cd", "Cd", "Cd", "Cd", "Se", "Se", "Se", "Se", "Cd", "Cd", "Cd", "Cd", "Se", "Se", "Se", "Se", "Cd", "Cd", "Cd", "Cd", "Se", "Se", "Se", "Se", "Cd", "Cd", "Cd", "Cd", "Se", "Se", "Se", "Se", "Cd", "Cd", "Cd", "Cd", "Se", "Se", "Se", "Se", "Cd", "Cd", "Cd", "Cd", "Se", "Se", "Se", "Se", "Y", "Cd", "Cd", "Cd", "Se", "Se", "Se", "Rh", "Rh", "Rh", "Rh", "Rh", "Rh", "Y", "Y", "Y", "Rh", "Rh", "Rh", "Rh", "Rh", "Rh", "Rh", "Rh", "Rh", "Rh", "Rh", "Rh", "Rh", "Rh", "Rh", "Y", "Y", "Y", "Rh", "Rh", "Rh", "Rh", "Rh", "Rh", "Rh", "Rh", "Rh", "Rh", "Rh", "Rh", "Rh", "Rh", "Rh", "Y", "Y", "Y"], "cartesian_positions_angstrom": [[0.566, 0.706, -16.201], [9.199, 3.215, -16.215], [9.302, 5.739, -16.204], [2.717, 4.365, -16.206], [7.032, 6.87, -16.172], [4.797, 0.746, -16.182], [7.042, 1.907, -16.113], [4.776, 5.741, -16.102], [4.93, 3.254, -16.082], [7.11, 4.49, -14.588], [11.276, 7.024, -14.54], [2.717, 1.852, -14.529], [10.02, 4.486, -13.968], [5.626, 6.928, -13.932], [8.472, 6.878, -13.933], [5.523, 1.984, -13.749], [8.489, 1.958, -13.507], [4.133, 4.487, -12.995], [4.16, 0.797, -12.029], [12.742, 7.109, -11.963], [6.534, 3.487, -11.901], [10.553, 3.256, -11.821], [8.724, 5.394, -11.665], [8.774, -0.032, -9.376], [4.406, 0.242, -9.392], [6.492, 3.69, -9.194], [2.154, 3.768, -9.164], [6.625, 1.209, -8.406], [8.649, 5.159, -8.624], [2.168, 1.249, -8.416], [4.348, 5.004, -8.432], [6.519, 1.255, -5.757], [8.692, 5.018, -5.757], [2.173, 1.255, -5.757], [4.346, 5.018, -5.757], [0.0, 0.0, -4.877], [2.173, 3.764, -4.877], [4.346, 0.0, -4.877], [6.519, 3.764, -4.877], [0.0, 0.0, -2.212], [2.173, 3.764, -2.212], [4.346, 0.0, -2.212], [6.519, 3.764, -2.212], [6.519, 1.255, -1.332], [8.692, 5.018, -1.332], [2.173, 1.255, -1.332], [4.346, 5.018, -1.332], [6.519, 1.255, 1.332], [8.692, 5.018, 1.332], [2.173, 1.255, 1.332], [4.346, 5.018, 1.332], [0.0, 0.0, 2.212], [2.173, 3.764, 2.212], [4.346, 0.0, 2.212], [6.519, 3.764, 2.212], [0.0, 0.0, 4.877], [2.173, 3.764, 4.877], [4.346, 0.0, 4.877], [6.519, 3.764, 4.877], [6.519, 1.255, 5.757], [8.692, 5.018, 5.757], [2.173, 1.255, 5.757], [4.346, 5.018, 5.757], [6.454, 1.291, 8.429], [8.695, 5.065, 8.368], [2.228, 1.282, 8.421], [4.341, 4.889, 8.367], [13.032, 7.483, 9.041], [6.57, 3.802, 9.386], [10.809, 3.785, 9.383], [8.69, 7.516, 9.436], [4.425, 6.606, 11.67], [10.129, 3.987, 12.0], [7.198, 4.136, 12.003], [8.74, 6.894, 12.058], [4.314, 3.973, 12.5], [6.973, 1.059, 12.489], [1.858, 1.0, 12.535], [8.723, 5.056, 14.142], [8.676, 0.156, 14.234], [5.766, 5.06, 14.273], [5.754, 0.104, 14.374], [10.2, 2.592, 14.434], [4.295, 2.509, 14.465], [11.579, 5.14, 14.855], [7.262, 2.618, 14.926], [7.253, 7.512, 14.932], [5.143, 6.404, 16.511], [9.501, 3.898, 16.571], [7.247, 5.006, 16.579], [9.352, 6.381, 16.597], [7.252, -0.004, 16.608], [4.979, 3.896, 16.617], [5.151, 1.369, 16.646], [2.896, 2.479, 16.667], [0.652, 1.379, 16.703], [5.793, 0.034, 18.868], [10.133, 2.642, 18.866], [5.802, 5.104, 18.827], [4.373, 2.605, 18.851], [8.667, 5.098, 18.889], [8.681, 0.007, 18.851], [7.252, 2.574, 18.544], [11.584, 5.089, 18.517], [2.889, 0.085, 18.552], [4.449, 4.195, 20.978], [8.814, 6.735, 20.995], [8.827, 1.644, 20.966], [7.21, -0.647, 21.004], [2.909, 1.909, 20.968], [7.196, 4.404, 20.982], [5.697, 1.668, 20.972], [10.028, 4.184, 20.996], [5.655, 6.672, 20.995], [5.802, 0.11, 23.145], [10.142, 2.544, 23.088], [5.752, 5.063, 23.123], [4.393, 2.59, 23.125], [8.665, 5.112, 23.083], [8.652, 0.053, 23.121], [7.26, 2.588, 23.391], [11.557, 5.081, 23.42], [2.89, 0.066, 23.4]]}, "structure_relaxed_in_r2scan": {"lattice_angstrom": [[8.692, 0.0, 0.0], [4.346, 7.528, 0.0], [0.202, -1.871, 41.526]], "species": ["Rh", "Rh", "Rh", "Rh", "Rh", "Rh", "Rh", "Rh", "Rh", "Y", "Y", "Y", "Rh", "Rh", "Rh", "Rh", "Cd", "Y", "Se", "Se", "Se", "Se", "Cd", "Cd", "Cd", "Cd", "Cd", "Se", "Se", "Se", "Se", "Cd", "Cd", "Cd", "Cd", "Se", "Se", "Se", "Se", "Cd", "Cd", "Cd", "Cd", "Se", "Se", "Se", "Se", "Cd", "Cd", "Cd", "Cd", "Se", "Se", "Se", "Se", "Cd", "Cd", "Cd", "Cd", "Se", "Se", "Se", "Se", "Cd", "Cd", "Cd", "Cd", "Se", "Se", "Se", "Se", "Y", "Cd", "Cd", "Cd", "Se", "Se", "Se", "Rh", "Rh", "Rh", "Rh", "Rh", "Rh", "Y", "Y", "Y", "Rh", "Rh", "Rh", "Rh", "Rh", "Rh", "Rh", "Rh", "Rh", "Rh", "Rh", "Rh", "Rh", "Rh", "Rh", "Y", "Y", "Y", "Rh", "Rh", "Rh", "Rh", "Rh", "Rh", "Rh", "Rh", "Rh", "Rh", "Rh", "Rh", "Rh", "Rh", "Rh", "Y", "Y", "Y"], "cartesian_positions_angstrom": [[0.523, 0.691, -16.194], [9.171, 3.195, -16.253], [9.255, 5.717, -16.18], [2.691, 4.374, -16.266], [7.013, 6.888, -16.203], [4.796, 0.723, -16.228], [7.021, 1.903, -16.117], [4.775, 5.712, -16.173], [4.899, 3.238, -16.126], [7.094, 4.509, -14.607], [11.257, 6.977, -14.539], [2.719, 1.852, -14.568], [10.047, 4.385, -13.975], [5.564, 6.925, -13.952], [8.443, 6.936, -13.971], [5.54, 1.977, -13.773], [8.484, 1.941, -13.579], [4.135, 4.476, -13.018], [4.185, 0.798, -12.034], [12.709, 7.108, -11.969], [6.544, 3.496, -11.91], [10.578, 3.248, -11.788], [8.707, 5.385, -11.798], [8.802, -0.008, -9.393], [4.415, 0.194, -9.413], [6.511, 3.687, -9.221], [2.162, 3.798, -9.174], [6.627, 1.202, -8.398], [8.653, 5.142, -8.52], [2.195, 1.261, -8.401], [4.372, 5.018, -8.416], [6.519, 1.255, -5.757], [8.692, 5.018, -5.757], [2.173, 1.255, -5.757], [4.346, 5.018, -5.757], [0.0, 0.0, -4.877], [2.173, 3.764, -4.877], [4.346, 0.0, -4.877], [6.519, 3.764, -4.877], [0.0, 0.0, -2.212], [2.173, 3.764, -2.212], [4.346, 0.0, -2.212], [6.519, 3.764, -2.212], [6.519, 1.255, -1.332], [8.692, 5.018, -1.332], [2.173, 1.255, -1.332], [4.346, 5.018, -1.332], [6.519, 1.255, 1.332], [8.692, 5.018, 1.332], [2.173, 1.255, 1.332], [4.346, 5.018, 1.332], [0.0, 0.0, 2.212], [2.173, 3.764, 2.212], [4.346, 0.0, 2.212], [6.519, 3.764, 2.212], [0.0, 0.0, 4.877], [2.173, 3.764, 4.877], [4.346, 0.0, 4.877], [6.519, 3.764, 4.877], [6.519, 1.255, 5.757], [8.692, 5.018, 5.757], [2.173, 1.255, 5.757], [4.346, 5.018, 5.757], [6.473, 1.289, 8.462], [8.698, 5.064, 8.382], [2.217, 1.281, 8.459], [4.348, 4.878, 8.395], [13.037, 7.464, 9.045], [6.588, 3.8, 9.378], [10.806, 3.786, 9.381], [8.695, 7.521, 9.42], [4.339, 6.656, 11.725], [10.144, 3.999, 12.045], [7.203, 4.215, 12.028], [8.702, 6.961, 12.09], [4.321, 4.002, 12.482], [6.91, 1.133, 12.483], [1.824, 1.034, 12.5], [8.727, 5.094, 14.157], [8.603, 0.218, 14.221], [5.779, 5.055, 14.286], [5.794, 0.058, 14.366], [10.171, 2.59, 14.438], [4.34, 2.538, 14.465], [11.602, 5.118, 14.873], [7.264, 2.639, 14.929], [7.223, 7.549, 14.929], [5.09, 6.383, 16.549], [9.451, 3.889, 16.565], [7.247, 5.08, 16.578], [9.377, 6.364, 16.592], [7.25, 0.058, 16.619], [5.036, 3.872, 16.62], [5.105, 1.342, 16.628], [2.891, 2.549, 16.652], [0.689, 1.36, 16.687], [5.806, 0.032, 18.858], [10.124, 2.62, 18.861], [5.823, 5.098, 18.83], [4.376, 2.576, 18.85], [8.661, 5.099, 18.908], [8.67, 0.031, 18.837], [7.245, 2.584, 18.57], [11.58, 5.078, 18.528], [2.893, 0.087, 18.565], [4.422, 4.202, 20.973], [8.795, 6.754, 20.986], [8.811, 1.668, 20.966], [7.232, -0.654, 21.001], [2.92, 1.879, 20.967], [7.19, 4.35, 20.994], [5.681, 1.668, 20.969], [10.062, 4.18, 20.971], [5.639, 6.66, 20.982], [5.808, 0.075, 23.146], [10.123, 2.555, 23.087], [5.752, 5.093, 23.113], [4.397, 2.559, 23.127], [8.718, 5.086, 23.058], [8.684, 0.02, 23.125], [7.256, 2.588, 23.346], [11.561, 5.058, 23.366], [2.899, 0.051, 23.335]]}}], "notes_on_the_results": {"notes": ["at this strain the contact's ideal crystal is unstable, and distorts in the cell as it does in the bulk; the interface energy is rough, since a thin film needn't distort just as that bulk does, and each 0.03 eV an atom between them is worth about 0.2 J/m², or 23% of a typical 1 J/m²", "at electron barriers under 0.16 eV the Fermi level is inside r²SCAN's own conduction band, whose electrons may hold the barrier up", "a negative interface energy may mean that the two crystals gain by reacting, or may come from where a free chemical potential was put in its range. The barrier is that of the arrangements found, and another search could give a different one", "the search could add or remove atoms at the chemical potentials given, as if from a reservoir, and the interface energy includes what that gained; had the two crystals been their only source, with pure elements left over, the same cells would give 0.35 J/m², or less if those elements reacted in turn", "in cell 1 the thin contact has sheared, changed its structure or lost its order, as most atoms in its middle have left its crystal's sites, and the interface energy includes what that gained", "the calculated gap is 0.2 to 0.4 eV narrower than the measured one"]}, "run_times": ["structure search with the learned potential PET-MAD (124 atoms): 542 s on 16 vCPUs (AMD EPYC).", "structure search with the learned potential PET-MAD (123 atoms): 1,827 s on 16 vCPUs (AMD EPYC).", "r²SCAN relaxation of a contact's cell in our DFT code (123 atoms): 339 s on 16 vCPUs (Intel Xeon).", "r²SCAN single point of a contact's cell in our DFT code (123 atoms): 148 s on 32 vCPUs (Intel Xeon).", "r²SCAN single point of the bulk semiconductor in our DFT code (4 atoms): 6 s on 16 vCPUs (AMD EPYC).", "r²SCAN single points of the bulk references in our DFT code, 3 runs (1 to 4 atoms): 4 to 6 s each on 8 vCPUs (AMD EPYC, Intel Xeon).", "r²SCAN single points of the bulk references in our DFT code, 3 runs (2 to 6 atoms): 4 to 10 s each on 16 vCPUs (AMD EPYC, Intel Xeon).", "relaxation of the strained bulk contact with the learned potential PET-MAD (6 atoms): 15 s on 4 vCPUs (AMD EPYC).", "relaxations of a shaken bulk supercell with the learned potential PET-MAD (36 atoms): 36 s on 16 vCPUs (AMD EPYC).", "r²SCAN relaxation of a bulk supercell of the contact in our DFT code (36 atoms): 88 s on 16 vCPUs (AMD EPYC).", "r²SCAN single point of a bulk supercell of the contact in our DFT code, 2 runs (36 atoms): 30 to 73 s each on 16 vCPUs (Intel Xeon)."]}